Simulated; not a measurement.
{"material": "amorphous Ti₀.₈Si₀.₂O₂ on GaN", "family": "amorphous insulators on GaN and silicon carbide", "design": {"channel": "GaN", "host": "Ti", "guest": "Si", "share": 0.2, "nitrogen": 0}, "what": "one periodic stack of amorphous Ti₀.₈Si₀.₂O₂ and GaN(0001), with two interfaces", "formula": "Ga120Ti28H18N120O79Si7", "method": "Quenched from the melt with the learned potential PET-MAD, and partly relaxed in r²SCAN with the channel's inner planes held. The barriers use this stack's line-up, HSE06 edges for the channel, and dielectric-dependent PBE0 edges for the vibrating glass. The channel is two mirrored halves, whose backs are capped with hydrogen and face each other across a gap.", "check_against_measurements": {"summary": "Barriers for holes were compared with 18 photoemission values from three groups, mostly of simple oxides on GaN. A change of insulator within one group's values was 0.63 eV off, against 1.03 eV for predicting no change, but among the metal oxides alone it was hardly better than predicting no change. Barriers for electrons failed the same check (1.6 eV off, no better than no change), and oxynitrides, the interface's own dipole and the other properties are unchecked.", "properties": {"barrier for holes": {"bar": "missed, with an error in a change of 0.63 eV, where 0.5 was allowed and predicting no change gives 1.03", "least_change_taken_as_resolved": "0.65 eV"}}, "failed": {"barrier for electrons": "an error in a change of 1.63 eV, against a bar of 0.50 and 1.60 for predicting no change"}}, "caveats": ["The hybrid's gaps of these glasses can miss those of real films by about 2 eV either way. Silica's is 9.9 eV against a measured 8.9 (Afanas'ev and Stesmans, 2000), and MgO's barriers on GaN are 2.3 eV for holes and 0.1 for electrons, against a measured 1.2 and 2.8 (Supardan and colleagues, 2019)."], "caution": "Some of these results are doubtful; see the notes after them.", "against_photoemission": "This very pair wasn't compared. In the check's TiO₂ on GaN, the insulator's conduction edge over the channel's valence edge is 0.53 eV above one group's measured value, and the barrier for holes is 0.34 eV above one group's measured value. This design may miss by another amount.", "quench_ps": 13.8, "barriers_ev": {"electrons": 1.153, "holes": 0.949}, "r2scan_gap_at_one_k_point_ev": 2.064, "largest_force_left_ev_angstrom": 0.103, "structure_from_learned_potential": {"lattice_angstrom": [[9.567, 5.524, 0.0], [-9.567, 5.524, 0.0], [0.0, 0.0, 45.728]], "sites_fractional": [["Ga", 0.9974, 0.499, 0.6071], ["Ga", 0.1646, 0.8373, 0.6074], ["Ga", 0.9995, 0.0107, 0.6141], ["Ga", 0.1706, 0.3375, 0.6113], ["Ga", 0.3351, 0.6667, 0.6136], ["Ga", 0.3298, 0.1687, 0.614], ["Ga", 0.504, 0.5011, 0.6138], ["Ga", 0.668, 0.8418, 0.615], ["Ga", 0.4985, 0.9989, 0.6145], ["Ga", 0.6639, 0.3306, 0.6138], ["Ga", 0.8367, 0.6707, 0.6161], ["Ga", 0.8339, 0.1696, 0.6127], ["N", 0.165, 0.6686, 0.5996], ["N", 0.3336, 0.0017, 0.5996], ["N", 0.167, 0.1695, 0.5982], ["N", 0.3392, 0.5038, 0.5992], ["N", 0.4976, 0.8331, 0.5995], ["N", 0.4992, 0.3312, 0.5993], ["N", 0.6719, 0.6737, 0.6015], ["N", 0.8315, 0.0037, 0.5985], ["N", 0.6642, 0.1654, 0.5997], ["N", 0.8308, 0.5009, 0.5999], ["N", 0.9991, 0.8405, 0.6001], ["N", 0.0017, 0.3365, 0.5976], ["Ga", 0.168, 0.667, 0.5555], ["Ga", 0.3356, 0.0023, 0.5564], ["Ga", 0.1666, 0.1663, 0.5564], ["Ga", 0.3348, 0.5005, 0.5567], ["Ga", 0.5006, 0.8337, 0.5571], ["Ga", 0.4995, 0.3329, 0.557], ["Ga", 0.6674, 0.6683, 0.5579], ["Ga", 0.8327, 0.0001, 0.5567], ["Ga", 0.6663, 0.1663, 0.557], ["Ga", 0.8311, 0.5, 0.5564], ["Ga", 0.998, 0.8346, 0.5566], ["Ga", 1.0, 0.332, 0.5554], ["N", 0.0, 0.5, 0.5428], ["N", 0.1667, 0.8333, 0.5428], ["N", 0.0, 0.0, 0.5428], ["N", 0.1667, 0.3333, 0.5428], ["N", 0.3333, 0.6667, 0.5428], ["N", 0.3333, 0.1667, 0.5428], ["N", 0.5, 0.5, 0.5428], ["N", 0.6667, 0.8333, 0.5428], ["N", 0.5, 0.0, 0.5428], ["N", 0.6667, 0.3333, 0.5428], ["N", 0.8333, 0.6667, 0.5428], ["N", 0.8333, 0.1667, 0.5428], ["Ga", 0.0, 0.5, 0.5], ["Ga", 0.1667, 0.8333, 0.5], ["Ga", 0.0, 0.0, 0.5], ["Ga", 0.1667, 0.3333, 0.5], ["Ga", 0.3333, 0.6667, 0.5], ["Ga", 0.3333, 0.1667, 0.5], ["Ga", 0.5, 0.5, 0.5], ["Ga", 0.6667, 0.8333, 0.5], ["Ga", 0.5, 0.0, 0.5], ["Ga", 0.6667, 0.3333, 0.5], ["Ga", 0.8333, 0.6667, 0.5], ["Ga", 0.8333, 0.1667, 0.5], ["N", 0.1667, 0.6667, 0.486], ["N", 0.3333, 1.0, 0.486], ["N", 0.1667, 0.1667, 0.486], ["N", 0.3333, 0.5, 0.486], ["N", 0.5, 0.8333, 0.486], ["N", 0.5, 0.3333, 0.486], ["N", 0.6667, 0.6667, 0.486], ["N", 0.8333, 1.0, 0.486], ["N", 0.6667, 0.1667, 0.486], ["N", 0.8333, 0.5, 0.486], ["N", 0.0, 0.8333, 0.486], ["N", 1.0, 0.3333, 0.486], ["Ga", 0.1667, 0.6667, 0.4432], ["Ga", 0.3333, 1.0, 0.4432], ["Ga", 0.1667, 0.1667, 0.4432], ["Ga", 0.3333, 0.5, 0.4432], ["Ga", 0.5, 0.8333, 0.4432], ["Ga", 0.5, 0.3333, 0.4432], ["Ga", 0.6667, 0.6667, 0.4432], ["Ga", 0.8333, 1.0, 0.4432], ["Ga", 0.6667, 0.1667, 0.4432], ["Ga", 0.8333, 0.5, 0.4432], ["Ga", 0.0, 0.8333, 0.4432], ["Ga", 1.0, 0.3333, 0.4432], ["N", 0.0, 0.5, 0.4292], ["N", 0.1667, 0.8333, 0.4292], ["N", 0.0, 0.0, 0.4292], ["N", 0.1667, 0.3333, 0.4292], ["N", 0.3333, 0.6667, 0.4292], ["N", 0.3333, 0.1667, 0.4292], ["N", 0.5, 0.5, 0.4292], ["N", 0.6667, 0.8333, 0.4292], ["N", 0.5, 0.0, 0.4292], ["N", 0.6667, 0.3333, 0.4292], ["N", 0.8333, 0.6667, 0.4292], ["N", 0.8333, 0.1667, 0.4292], ["Ga", 0.0, 0.5, 0.3864], ["Ga", 0.1667, 0.8333, 0.3864], ["Ga", 0.0, 0.0, 0.3864], ["Ga", 0.1667, 0.3333, 0.3864], ["Ga", 0.3333, 0.6667, 0.3864], ["Ga", 0.3333, 0.1667, 0.3864], ["Ga", 0.5, 0.5, 0.3864], ["Ga", 0.6667, 0.8333, 0.3864], ["Ga", 0.5, 0.0, 0.3864], ["Ga", 0.6667, 0.3333, 0.3864], ["Ga", 0.8333, 0.6667, 0.3864], ["Ga", 0.8333, 0.1667, 0.3864], ["N", 0.1667, 0.6667, 0.3724], ["N", 0.3333, 1.0, 0.3724], ["N", 0.1667, 0.1667, 0.3724], ["N", 0.3333, 0.5, 0.3724], ["N", 0.5, 0.8333, 0.3724], ["N", 0.5, 0.3333, 0.3724], ["N", 0.6667, 0.6667, 0.3724], ["N", 0.8333, 1.0, 0.3724], ["N", 0.6667, 0.1667, 0.3724], ["N", 0.8333, 0.5, 0.3724], ["N", 0.0, 0.8333, 0.3724], ["N", 1.0, 0.3333, 0.3724], ["H", 0.3333, 1.0, 0.3501], ["H", 0.1667, 0.1667, 0.3501], ["H", 0.3333, 0.5, 0.3501], ["H", 0.5, 0.8333, 0.3501], ["H", 0.6667, 0.6667, 0.3501], ["H", 0.6667, 0.1667, 0.3501], ["H", 0.8333, 0.5, 0.3501], ["H", 0.0, 0.8333, 0.3501], ["H", 1.0, 0.3333, 0.3501], ["Ga", 0.9948, 0.4951, 0.0001], ["Ga", 0.166, 0.8363, 0.9988], ["Ga", 0.992, 0.9948, 0.9969], ["Ga", 0.1605, 0.3291, 0.9985], ["Ga", 0.3251, 0.6609, 0.0002], ["Ga", 0.3333, 0.1638, 1.0], ["Ga", 0.4985, 0.4987, 0.001], ["Ga", 0.658, 0.8231, 0.0024], ["Ga", 0.4985, 0.9978, 0.0023], ["Ga", 0.6661, 0.3373, 0.0005], ["Ga", 0.8392, 0.6648, 0.9996], ["Ga", 0.8296, 0.1654, 0.003], ["N", 0.1604, 0.6661, 0.0133], ["N", 0.3327, 0.9996, 0.0153], ["N", 0.162, 0.161, 0.0116], ["N", 0.3283, 0.4948, 0.0137], ["N", 0.4936, 0.8265, 0.0147], ["N", 0.4957, 0.3321, 0.0147], ["N", 0.6696, 0.6632, 0.0141], ["N", 0.8257, 0.9942, 0.0138], ["N", 0.6645, 0.1686, 0.0144], ["N", 0.8328, 0.4987, 0.0152], ["N", 0.0007, 0.8372, 0.0136], ["N", 0.9978, 0.3296, 0.0157], ["Ga", 0.1654, 0.667, 0.0562], ["Ga", 0.3326, 1.0, 0.0571], ["Ga", 0.1658, 0.1657, 0.0555], ["Ga", 0.3322, 0.4988, 0.0564], ["Ga", 0.4987, 0.8321, 0.0573], ["Ga", 0.4993, 0.3329, 0.0569], ["Ga", 0.6678, 0.6657, 0.0569], ["Ga", 0.8334, 0.9992, 0.0568], ["Ga", 0.6665, 0.1677, 0.0571], ["Ga", 0.8337, 0.5, 0.057], ["Ga", 0.0007, 0.8345, 0.0561], ["Ga", 0.0007, 0.3337, 0.0573], ["N", 0.0, 0.5, 0.0708], ["N", 0.1667, 0.8333, 0.0708], ["N", 0.0, 0.0, 0.0708], ["N", 0.1667, 0.3333, 0.0708], ["N", 0.3333, 0.6667, 0.0708], ["N", 0.3333, 0.1667, 0.0708], ["N", 0.5, 0.5, 0.0708], ["N", 0.6667, 0.8333, 0.0708], ["N", 0.5, 0.0, 0.0708], ["N", 0.6667, 0.3333, 0.0708], ["N", 0.8333, 0.6667, 0.0708], ["N", 0.8333, 0.1667, 0.0708], ["Ga", 0.0, 0.5, 0.1136], ["Ga", 0.1667, 0.8333, 0.1136], ["Ga", 0.0, 0.0, 0.1136], ["Ga", 0.1667, 0.3333, 0.1136], ["Ga", 0.3333, 0.6667, 0.1136], ["Ga", 0.3333, 0.1667, 0.1136], ["Ga", 0.5, 0.5, 0.1136], ["Ga", 0.6667, 0.8333, 0.1136], ["Ga", 0.5, 0.0, 0.1136], ["Ga", 0.6667, 0.3333, 0.1136], ["Ga", 0.8333, 0.6667, 0.1136], ["Ga", 0.8333, 0.1667, 0.1136], ["N", 0.1667, 0.6667, 0.1276], ["N", 0.3333, 1.0, 0.1276], ["N", 0.1667, 0.1667, 0.1276], ["N", 0.3333, 0.5, 0.1276], ["N", 0.5, 0.8333, 0.1276], ["N", 0.5, 0.3333, 0.1276], ["N", 0.6667, 0.6667, 0.1276], ["N", 0.8333, 1.0, 0.1276], ["N", 0.6667, 0.1667, 0.1276], ["N", 0.8333, 0.5, 0.1276], ["N", 0.0, 0.8333, 0.1276], ["N", 1.0, 0.3333, 0.1276], ["Ga", 0.1667, 0.6667, 0.1704], ["Ga", 0.3333, 1.0, 0.1704], ["Ga", 0.1667, 0.1667, 0.1704], ["Ga", 0.3333, 0.5, 0.1704], ["Ga", 0.5, 0.8333, 0.1704], ["Ga", 0.5, 0.3333, 0.1704], ["Ga", 0.6667, 0.6667, 0.1704], ["Ga", 0.8333, 1.0, 0.1704], ["Ga", 0.6667, 0.1667, 0.1704], ["Ga", 0.8333, 0.5, 0.1704], ["Ga", 0.0, 0.8333, 0.1704], ["Ga", 1.0, 0.3333, 0.1704], ["N", 0.0, 0.5, 0.1844], ["N", 0.1667, 0.8333, 0.1844], ["N", 0.0, 0.0, 0.1844], ["N", 0.1667, 0.3333, 0.1844], ["N", 0.3333, 0.6667, 0.1844], ["N", 0.3333, 0.1667, 0.1844], ["N", 0.5, 0.5, 0.1844], ["N", 0.6667, 0.8333, 0.1844], ["N", 0.5, 0.0, 0.1844], ["N", 0.6667, 0.3333, 0.1844], ["N", 0.8333, 0.6667, 0.1844], ["N", 0.8333, 0.1667, 0.1844], ["Ga", 0.0, 0.5, 0.2272], ["Ga", 0.1667, 0.8333, 0.2272], ["Ga", 0.0, 0.0, 0.2272], ["Ga", 0.1667, 0.3333, 0.2272], ["Ga", 0.3333, 0.6667, 0.2272], ["Ga", 0.3333, 0.1667, 0.2272], ["Ga", 0.5, 0.5, 0.2272], ["Ga", 0.6667, 0.8333, 0.2272], ["Ga", 0.5, 0.0, 0.2272], ["Ga", 0.6667, 0.3333, 0.2272], ["Ga", 0.8333, 0.6667, 0.2272], ["Ga", 0.8333, 0.1667, 0.2272], ["N", 0.1667, 0.6667, 0.2412], ["N", 0.3333, 1.0, 0.2412], ["N", 0.1667, 0.1667, 0.2412], ["N", 0.3333, 0.5, 0.2412], ["N", 0.5, 0.8333, 0.2412], ["N", 0.5, 0.3333, 0.2412], ["N", 0.6667, 0.6667, 0.2412], ["N", 0.8333, 1.0, 0.2412], ["N", 0.6667, 0.1667, 0.2412], ["N", 0.8333, 0.5, 0.2412], ["N", 0.0, 0.8333, 0.2412], ["N", 1.0, 0.3333, 0.2412], ["H", 0.3333, 1.0, 0.2635], ["H", 0.1667, 0.1667, 0.2635], ["H", 0.3333, 0.5, 0.2635], ["H", 0.5, 0.8333, 0.2635], ["H", 0.6667, 0.6667, 0.2635], ["H", 0.6667, 0.1667, 0.2635], ["H", 0.8333, 0.5, 0.2635], ["H", 0.0, 0.8333, 0.2635], ["H", 1.0, 0.3333, 0.2635], ["O", 0.8339, 0.7831, 0.7533], ["Ti", 0.8687, 0.6628, 0.9241], ["O", 0.4672, 0.6508, 0.9148], ["O", 0.2921, 0.1372, 0.6522], ["Ti", 0.2908, 0.6495, 0.9233], ["O", 0.1116, 0.3049, 0.9596], ["O", 0.2953, 0.6319, 0.9611], ["Ti", 0.9223, 0.1046, 0.8171], ["O", 0.4861, 0.9887, 0.6544], ["O", 0.2238, 0.7143, 0.701], ["O", 0.7977, 0.2616, 0.753], ["O", 0.712, 0.1067, 0.6991], ["Si", 0.8566, 0.3413, 0.7858], ["O", 0.9015, 0.6779, 0.9622], ["Ti", 0.272, 0.3317, 0.8287], ["O", 0.4459, 0.5203, 0.8518], ["O", 0.5794, 0.2747, 0.8598], ["Ti", 0.7381, 0.4086, 0.8431], ["O", 0.2946, 0.0173, 0.8964], ["O", 0.1556, 0.3421, 0.6503], ["O", 0.0037, 0.7964, 0.9006], ["O", 0.9467, 0.3048, 0.914], ["Ti", 0.4669, 0.3032, 0.773], ["Ti", 0.3739, 0.8368, 0.837], ["O", 0.7112, 0.6758, 0.9218], ["O", 0.2222, 0.7783, 0.8606], ["O", 0.5376, 0.1756, 0.9179], ["Ti", 0.9673, 0.2455, 0.742], ["O", 0.9025, 0.6828, 0.6528], ["O", 0.4857, 0.9575, 0.7222], ["O", 0.42, 0.2925, 0.6978], ["Ti", 0.4772, 0.1161, 0.8806], ["O", 0.3539, 0.3398, 0.7519], ["O", 0.7163, 0.5578, 0.8399], ["O", 0.4042, 0.3044, 0.8092], ["O", 0.9133, 0.4878, 0.6843], ["Ti", 0.3208, 0.4784, 0.7377], ["O", 0.9166, 0.237, 0.7944], ["O", 0.7387, 0.9648, 0.9066], ["O", 0.8067, 0.0743, 0.8481], ["O", 0.9641, 0.2817, 0.7038], ["Si", 0.9745, 0.3088, 0.9488], ["O", 0.4583, 0.3905, 0.9097], ["O", 0.7366, 0.3349, 0.8063], ["O", 0.2643, 0.729, 0.8052], ["O", 0.6359, 0.4533, 0.7647], ["O", 0.2804, 0.5011, 0.7007], ["Ti", 0.0367, 0.2059, 0.6728], ["Si", 0.2785, 0.1537, 0.687], ["O", 0.3196, 0.6362, 0.7558], ["Ti", 0.1768, 0.8196, 0.8951], ["O", 0.2114, 0.8912, 0.9604], ["Ti", 0.1857, 0.5596, 0.7873], ["Ti", 0.6629, 0.6288, 0.7615], ["O", 0.5049, 0.9979, 0.9626], ["O", 0.6366, 0.8031, 0.9601], ["O", 0.2444, 0.2922, 0.8673], ["O", 0.9057, 0.4365, 0.8583], ["Ti", 0.7859, 0.9777, 0.9436], ["O", 0.6606, 0.3813, 0.9622], ["Ti", 0.1798, 0.838, 0.7172], ["Si", 0.3134, 0.65, 0.6865], ["O", 0.6657, 0.8889, 0.6534], ["Ti", 0.5, 0.8053, 0.7419], ["O", 0.8335, 0.1571, 0.9609], ["Ti", 0.8022, 0.2977, 0.681], ["Si", 0.5755, 0.6544, 0.9392], ["O", 0.5089, 0.52, 0.9608], ["Ti", 0.3583, 0.4494, 0.8878], ["Ti", 0.6161, 0.146, 0.731], ["O", 0.9762, 0.05, 0.6514], ["O", 0.7291, 0.8016, 0.8597], ["O", 0.1066, 0.1717, 0.8195], ["O", 0.5205, 0.6215, 0.7394], ["O", 0.1054, 0.6307, 0.9119], ["O", 0.5241, 0.99, 0.8693], ["O", 0.9643, 0.4378, 0.9622], ["O", 0.6715, 0.3288, 0.6543], ["O", 0.6172, 0.6637, 0.7967], ["Ti", 0.6708, 0.927, 0.8672], ["O", 0.152, 0.1784, 0.697], ["O", 0.5335, 0.4832, 0.6521], ["Ti", 0.3712, 0.9959, 0.9409], ["O", 0.4793, 0.1409, 0.7619], ["O", 0.1334, 0.3839, 0.7538], ["O", 0.824, 0.4899, 0.9086], ["O", 0.8618, 0.2331, 0.6508], ["Ti", 0.5845, 0.4051, 0.6799], ["Ti", 0.3721, 0.9538, 0.7798], ["O", 0.2167, 0.8655, 0.7564], ["O", 0.3716, 0.1737, 0.9594], ["O", 0.2576, 0.0113, 0.7022], ["O", 0.7268, 0.5606, 0.698], ["O", 0.3437, 0.8373, 0.9171], ["O", 0.9533, 0.0751, 0.7448], ["O", 0.6445, 0.2835, 0.7079], ["O", 0.9961, 0.7438, 0.7074], ["O", 0.475, 0.7579, 0.6973], ["O", 0.3868, 0.9936, 0.8187], ["Si", 0.8347, 0.9281, 0.7589], ["O", 0.6884, 0.9018, 0.7441], ["Ti", 0.9627, 0.4613, 0.8964], ["Ti", 0.5165, 0.314, 0.938], ["Ti", 0.5789, 0.9412, 0.6792], ["O", 0.5134, 0.7929, 0.8417], ["O", 0.3029, 0.6503, 0.652], ["O", 0.2302, 0.461, 0.8114], ["O", 0.9929, 0.4948, 0.7831], ["Si", 0.8864, 0.6224, 0.6858], ["O", 0.8414, 0.9527, 0.794], ["Ti", 0.617, 0.6534, 0.837], ["O", 0.4929, 0.894, 0.7756], ["O", 0.2234, 0.4936, 0.8981], ["O", 0.9331, 0.972, 0.9572]]}, "structure_after_r2scan": {"lattice_angstrom": [[9.567, 5.524, 0.0], [-9.567, 5.524, 0.0], [0.0, 0.0, 45.728]], "sites_fractional": [["Ga", 0.9986, 0.4984, 0.6082], ["Ga", 0.1656, 0.8362, 0.6084], ["Ga", 0.0009, 0.0089, 0.614], ["Ga", 0.1718, 0.3362, 0.6114], ["Ga", 0.3366, 0.6655, 0.6137], ["Ga", 0.3307, 0.1664, 0.6138], ["Ga", 0.5053, 0.4991, 0.6144], ["Ga", 0.6698, 0.8401, 0.615], ["Ga", 0.5003, 0.9976, 0.6149], ["Ga", 0.6655, 0.3292, 0.6139], ["Ga", 0.8391, 0.6697, 0.6159], ["Ga", 0.8358, 0.1688, 0.6126], ["N", 0.1664, 0.6677, 0.5998], ["N", 0.3351, 0.9996, 0.5997], ["N", 0.1683, 0.1683, 0.5981], ["N", 0.341, 0.5028, 0.5993], ["N", 0.4993, 0.8322, 0.5996], ["N", 0.5004, 0.3297, 0.5995], ["N", 0.6731, 0.6718, 0.6016], ["N", 0.8332, 0.003, 0.5985], ["N", 0.6658, 0.1643, 0.5997], ["N", 0.832, 0.4998, 0.5998], ["N", 0.0006, 0.8395, 0.5999], ["N", 0.0038, 0.3367, 0.5977], ["Ga", 0.1679, 0.6669, 0.5559], ["Ga", 0.3355, 0.0017, 0.5566], ["Ga", 0.1667, 0.1663, 0.5565], ["Ga", 0.3352, 0.5004, 0.5569], ["Ga", 0.5008, 0.8338, 0.5573], ["Ga", 0.4997, 0.3328, 0.5571], ["Ga", 0.6675, 0.668, 0.5581], ["Ga", 0.8329, 0.0, 0.5568], ["Ga", 0.6663, 0.1661, 0.5572], ["Ga", 0.8315, 0.4998, 0.5566], ["Ga", 0.9985, 0.8346, 0.5567], ["Ga", 0.0003, 0.3324, 0.5556], ["N", 0.0, 0.5, 0.5428], ["N", 0.1667, 0.8333, 0.5428], ["N", 0.0, 0.0, 0.5428], ["N", 0.1667, 0.3333, 0.5428], ["N", 0.3333, 0.6667, 0.5428], ["N", 0.3333, 0.1667, 0.5428], ["N", 0.5, 0.5, 0.5428], ["N", 0.6667, 0.8333, 0.5428], ["N", 0.5, 0.0, 0.5428], ["N", 0.6667, 0.3333, 0.5428], ["N", 0.8333, 0.6667, 0.5428], ["N", 0.8333, 0.1667, 0.5428], ["Ga", 0.0, 0.5, 0.5], ["Ga", 0.1667, 0.8333, 0.5], ["Ga", 0.0, 0.0, 0.5], ["Ga", 0.1667, 0.3333, 0.5], ["Ga", 0.3333, 0.6667, 0.5], ["Ga", 0.3333, 0.1667, 0.5], ["Ga", 0.5, 0.5, 0.5], ["Ga", 0.6667, 0.8333, 0.5], ["Ga", 0.5, 0.0, 0.5], ["Ga", 0.6667, 0.3333, 0.5], ["Ga", 0.8333, 0.6667, 0.5], ["Ga", 0.8333, 0.1667, 0.5], ["N", 0.1667, 0.6667, 0.486], ["N", 0.3333, 1.0, 0.486], ["N", 0.1667, 0.1667, 0.486], ["N", 0.3333, 0.5, 0.486], ["N", 0.5, 0.8333, 0.486], ["N", 0.5, 0.3333, 0.486], ["N", 0.6667, 0.6667, 0.486], ["N", 0.8333, 1.0, 0.486], ["N", 0.6667, 0.1667, 0.486], ["N", 0.8333, 0.5, 0.486], ["N", 0.0, 0.8333, 0.486], ["N", 1.0, 0.3333, 0.486], ["Ga", 0.1667, 0.6667, 0.4432], ["Ga", 0.3333, 1.0, 0.4432], ["Ga", 0.1667, 0.1667, 0.4432], ["Ga", 0.3333, 0.5, 0.4432], ["Ga", 0.5, 0.8333, 0.4432], ["Ga", 0.5, 0.3333, 0.4432], ["Ga", 0.6667, 0.6667, 0.4432], ["Ga", 0.8333, 1.0, 0.4432], ["Ga", 0.6667, 0.1667, 0.4432], ["Ga", 0.8333, 0.5, 0.4432], ["Ga", 0.0, 0.8333, 0.4432], ["Ga", 1.0, 0.3333, 0.4432], ["N", 0.0, 0.5, 0.4292], ["N", 0.1667, 0.8333, 0.4292], ["N", 0.0, 0.0, 0.4292], ["N", 0.1667, 0.3333, 0.4292], ["N", 0.3333, 0.6667, 0.4292], ["N", 0.3333, 0.1667, 0.4292], ["N", 0.5, 0.5, 0.4292], ["N", 0.6667, 0.8333, 0.4292], ["N", 0.5, 0.0, 0.4292], ["N", 0.6667, 0.3333, 0.4292], ["N", 0.8333, 0.6667, 0.4292], ["N", 0.8333, 0.1667, 0.4292], ["Ga", 0.0, 0.5, 0.3864], ["Ga", 0.1667, 0.8333, 0.3864], ["Ga", 0.0, 0.0, 0.3864], ["Ga", 0.1667, 0.3333, 0.3864], ["Ga", 0.3333, 0.6667, 0.3864], ["Ga", 0.3333, 0.1667, 0.3864], ["Ga", 0.5, 0.5, 0.3864], ["Ga", 0.6667, 0.8333, 0.3864], ["Ga", 0.5, 0.0, 0.3864], ["Ga", 0.6667, 0.3333, 0.3864], ["Ga", 0.8333, 0.6667, 0.3864], ["Ga", 0.8333, 0.1667, 0.3864], ["N", 0.1667, 0.6667, 0.3724], ["N", 0.3333, 1.0, 0.3724], ["N", 0.1667, 0.1667, 0.3724], ["N", 0.3333, 0.5, 0.3724], ["N", 0.5, 0.8333, 0.3724], ["N", 0.5, 0.3333, 0.3724], ["N", 0.6667, 0.6667, 0.3724], ["N", 0.8333, 1.0, 0.3724], ["N", 0.6667, 0.1667, 0.3724], ["N", 0.8333, 0.5, 0.3724], ["N", 0.0, 0.8333, 0.3724], ["N", 1.0, 0.3333, 0.3724], ["H", 0.3333, 1.0, 0.3501], ["H", 0.1667, 0.1667, 0.3501], ["H", 0.3333, 0.5, 0.3501], ["H", 0.5, 0.8333, 0.3501], ["H", 0.6667, 0.6667, 0.3501], ["H", 0.6667, 0.1667, 0.3501], ["H", 0.8333, 0.5, 0.3501], ["H", 0.0, 0.8333, 0.3501], ["H", 1.0, 0.3333, 0.3501], ["Ga", 0.9961, 0.4961, 0.9999], ["Ga", 0.1668, 0.8364, 0.9993], ["Ga", 0.9957, 0.9966, 0.9974], ["Ga", 0.1625, 0.3302, 0.9987], ["Ga", 0.3267, 0.6608, 0.0002], ["Ga", 0.3369, 0.1651, 0.9988], ["Ga", 0.5009, 0.502, 0.0005], ["Ga", 0.6614, 0.8266, 0.0027], ["Ga", 0.4987, 0.997, 0.0022], ["Ga", 0.6676, 0.3378, 0.0012], ["Ga", 0.8405, 0.6662, 0.0003], ["Ga", 0.8315, 0.1665, 0.003], ["N", 0.1622, 0.6664, 0.0132], ["N", 0.3343, 0.001, 0.0151], ["N", 0.166, 0.1628, 0.0114], ["N", 0.33, 0.4954, 0.0138], ["N", 0.4951, 0.8266, 0.0147], ["N", 0.4972, 0.334, 0.0142], ["N", 0.6717, 0.6658, 0.0144], ["N", 0.8293, 0.9967, 0.014], ["N", 0.6654, 0.168, 0.0143], ["N", 0.8346, 0.4995, 0.0154], ["N", 0.0024, 0.8381, 0.014], ["N", 0.9992, 0.3308, 0.0156], ["Ga", 0.1656, 0.6669, 0.0562], ["Ga", 0.3328, 0.0004, 0.057], ["Ga", 0.1666, 0.166, 0.0553], ["Ga", 0.3324, 0.4988, 0.0564], ["Ga", 0.4987, 0.832, 0.0572], ["Ga", 0.499, 0.3331, 0.0566], ["Ga", 0.6679, 0.666, 0.057], ["Ga", 0.8338, 0.9996, 0.0569], ["Ga", 0.6665, 0.1674, 0.0571], ["Ga", 0.834, 0.5002, 0.0571], ["Ga", 0.0008, 0.8346, 0.0563], ["Ga", 0.0008, 0.3338, 0.0573], ["N", 0.0, 0.5, 0.0708], ["N", 0.1667, 0.8333, 0.0708], ["N", 0.0, 0.0, 0.0708], ["N", 0.1667, 0.3333, 0.0708], ["N", 0.3333, 0.6667, 0.0708], ["N", 0.3333, 0.1667, 0.0708], ["N", 0.5, 0.5, 0.0708], ["N", 0.6667, 0.8333, 0.0708], ["N", 0.5, 0.0, 0.0708], ["N", 0.6667, 0.3333, 0.0708], ["N", 0.8333, 0.6667, 0.0708], ["N", 0.8333, 0.1667, 0.0708], ["Ga", 0.0, 0.5, 0.1136], ["Ga", 0.1667, 0.8333, 0.1136], ["Ga", 0.0, 0.0, 0.1136], ["Ga", 0.1667, 0.3333, 0.1136], ["Ga", 0.3333, 0.6667, 0.1136], ["Ga", 0.3333, 0.1667, 0.1136], ["Ga", 0.5, 0.5, 0.1136], ["Ga", 0.6667, 0.8333, 0.1136], ["Ga", 0.5, 0.0, 0.1136], ["Ga", 0.6667, 0.3333, 0.1136], ["Ga", 0.8333, 0.6667, 0.1136], ["Ga", 0.8333, 0.1667, 0.1136], ["N", 0.1667, 0.6667, 0.1276], ["N", 0.3333, 1.0, 0.1276], ["N", 0.1667, 0.1667, 0.1276], ["N", 0.3333, 0.5, 0.1276], ["N", 0.5, 0.8333, 0.1276], ["N", 0.5, 0.3333, 0.1276], ["N", 0.6667, 0.6667, 0.1276], ["N", 0.8333, 1.0, 0.1276], ["N", 0.6667, 0.1667, 0.1276], ["N", 0.8333, 0.5, 0.1276], ["N", 0.0, 0.8333, 0.1276], ["N", 1.0, 0.3333, 0.1276], ["Ga", 0.1667, 0.6667, 0.1704], ["Ga", 0.3333, 1.0, 0.1704], ["Ga", 0.1667, 0.1667, 0.1704], ["Ga", 0.3333, 0.5, 0.1704], ["Ga", 0.5, 0.8333, 0.1704], ["Ga", 0.5, 0.3333, 0.1704], ["Ga", 0.6667, 0.6667, 0.1704], ["Ga", 0.8333, 1.0, 0.1704], ["Ga", 0.6667, 0.1667, 0.1704], ["Ga", 0.8333, 0.5, 0.1704], ["Ga", 0.0, 0.8333, 0.1704], ["Ga", 1.0, 0.3333, 0.1704], ["N", 0.0, 0.5, 0.1844], ["N", 0.1667, 0.8333, 0.1844], ["N", 0.0, 0.0, 0.1844], ["N", 0.1667, 0.3333, 0.1844], ["N", 0.3333, 0.6667, 0.1844], ["N", 0.3333, 0.1667, 0.1844], ["N", 0.5, 0.5, 0.1844], ["N", 0.6667, 0.8333, 0.1844], ["N", 0.5, 0.0, 0.1844], ["N", 0.6667, 0.3333, 0.1844], ["N", 0.8333, 0.6667, 0.1844], ["N", 0.8333, 0.1667, 0.1844], ["Ga", 0.0, 0.5, 0.2272], ["Ga", 0.1667, 0.8333, 0.2272], ["Ga", 0.0, 0.0, 0.2272], ["Ga", 0.1667, 0.3333, 0.2272], ["Ga", 0.3333, 0.6667, 0.2272], ["Ga", 0.3333, 0.1667, 0.2272], ["Ga", 0.5, 0.5, 0.2272], ["Ga", 0.6667, 0.8333, 0.2272], ["Ga", 0.5, 0.0, 0.2272], ["Ga", 0.6667, 0.3333, 0.2272], ["Ga", 0.8333, 0.6667, 0.2272], ["Ga", 0.8333, 0.1667, 0.2272], ["N", 0.1667, 0.6667, 0.2412], ["N", 0.3333, 1.0, 0.2412], ["N", 0.1667, 0.1667, 0.2412], ["N", 0.3333, 0.5, 0.2412], ["N", 0.5, 0.8333, 0.2412], ["N", 0.5, 0.3333, 0.2412], ["N", 0.6667, 0.6667, 0.2412], ["N", 0.8333, 1.0, 0.2412], ["N", 0.6667, 0.1667, 0.2412], ["N", 0.8333, 0.5, 0.2412], ["N", 0.0, 0.8333, 0.2412], ["N", 1.0, 0.3333, 0.2412], ["H", 0.3333, 1.0, 0.2635], ["H", 0.1667, 0.1667, 0.2635], ["H", 0.3333, 0.5, 0.2635], ["H", 0.5, 0.8333, 0.2635], ["H", 0.6667, 0.6667, 0.2635], ["H", 0.6667, 0.1667, 0.2635], ["H", 0.8333, 0.5, 0.2635], ["H", 0.0, 0.8333, 0.2635], ["H", 1.0, 0.3333, 0.2635], ["O", 0.8495, 0.7809, 0.7533], ["Ti", 0.8721, 0.6676, 0.9251], ["O", 0.4834, 0.672, 0.9148], ["O", 0.2937, 0.1278, 0.6517], ["Ti", 0.2968, 0.6327, 0.9231], ["O", 0.1145, 0.3062, 0.9597], ["O", 0.2977, 0.6272, 0.9611], ["Ti", 0.9376, 0.0977, 0.8172], ["O", 0.4943, 0.9885, 0.6548], ["O", 0.2303, 0.7064, 0.7023], ["O", 0.8127, 0.2526, 0.7531], ["O", 0.7235, 0.1044, 0.6984], ["Si", 0.8673, 0.3325, 0.7862], ["O", 0.9037, 0.6768, 0.9631], ["Ti", 0.2869, 0.3191, 0.8281], ["O", 0.4473, 0.5119, 0.8514], ["O", 0.5719, 0.2585, 0.8589], ["Ti", 0.7263, 0.3944, 0.8409], ["O", 0.3021, 0.0054, 0.8953], ["O", 0.1638, 0.3378, 0.6505], ["O", 0.0154, 0.785, 0.901], ["O", 0.9478, 0.3043, 0.9138], ["Ti", 0.4852, 0.3027, 0.7722], ["Ti", 0.3882, 0.8267, 0.8342], ["O", 0.7245, 0.6955, 0.9226], ["O", 0.2398, 0.7713, 0.8584], ["O", 0.5486, 0.1599, 0.917], ["Ti", 0.9825, 0.2423, 0.7414], ["O", 0.9133, 0.6837, 0.652], ["O", 0.4989, 0.9554, 0.7228], ["O", 0.431, 0.2805, 0.6975], ["Ti", 0.4846, 0.099, 0.8799], ["O", 0.3678, 0.3348, 0.7515], ["O", 0.7079, 0.5443, 0.8375], ["O", 0.4244, 0.3007, 0.8087], ["O", 0.9263, 0.4891, 0.6827], ["Ti", 0.3374, 0.4737, 0.7367], ["O", 0.9308, 0.2329, 0.7958], ["O", 0.7541, 0.9662, 0.9059], ["O", 0.8241, 0.0657, 0.8484], ["O", 0.9755, 0.2812, 0.7033], ["Si", 0.9789, 0.3116, 0.9486], ["O", 0.4852, 0.3935, 0.9103], ["O", 0.7404, 0.3219, 0.8047], ["O", 0.2757, 0.7111, 0.8047], ["O", 0.6531, 0.4536, 0.7643], ["O", 0.292, 0.497, 0.6999], ["Ti", 0.0451, 0.2009, 0.6728], ["Si", 0.2862, 0.1456, 0.6866], ["O", 0.3351, 0.6281, 0.7555], ["Ti", 0.1859, 0.8054, 0.8928], ["O", 0.2082, 0.886, 0.9607], ["Ti", 0.1961, 0.5435, 0.7866], ["Ti", 0.6758, 0.6273, 0.7609], ["O", 0.4995, 0.9877, 0.9626], ["O", 0.6487, 0.8184, 0.9606], ["O", 0.2642, 0.2717, 0.8667], ["O", 0.888, 0.4254, 0.8587], ["Ti", 0.8004, 0.984, 0.9431], ["O", 0.665, 0.375, 0.9626], ["Ti", 0.186, 0.8313, 0.7176], ["Si", 0.321, 0.6461, 0.6866], ["O", 0.6713, 0.8843, 0.6534], ["Ti", 0.512, 0.7978, 0.7418], ["O", 0.8386, 0.1595, 0.9609], ["Ti", 0.815, 0.2983, 0.681], ["Si", 0.5864, 0.6705, 0.9397], ["O", 0.5179, 0.5385, 0.9612], ["Ti", 0.37, 0.4283, 0.8877], ["Ti", 0.632, 0.1432, 0.7307], ["O", 0.9803, 0.0441, 0.6517], ["O", 0.7367, 0.7879, 0.86], ["O", 0.1217, 0.1596, 0.8189], ["O", 0.5343, 0.617, 0.7375], ["O", 0.114, 0.6075, 0.9058], ["O", 0.5369, 0.9775, 0.8679], ["O", 0.9701, 0.442, 0.9617], ["O", 0.6787, 0.3261, 0.6542], ["O", 0.6208, 0.6603, 0.795], ["Ti", 0.6848, 0.9186, 0.867], ["O", 0.1624, 0.1746, 0.6969], ["O", 0.5379, 0.4785, 0.6524], ["Ti", 0.3658, 0.9826, 0.9407], ["O", 0.4974, 0.1409, 0.7608], ["O", 0.1486, 0.3796, 0.7531], ["O", 0.8159, 0.4896, 0.9114], ["O", 0.8692, 0.2299, 0.6506], ["Ti", 0.5934, 0.4014, 0.6796], ["Ti", 0.3887, 0.9548, 0.7778], ["O", 0.2269, 0.8612, 0.7565], ["O", 0.379, 0.1693, 0.9583], ["O", 0.2656, 0.0029, 0.7015], ["O", 0.7365, 0.5585, 0.6971], ["O", 0.3364, 0.8216, 0.9176], ["O", 0.9665, 0.0713, 0.7443], ["O", 0.6668, 0.2882, 0.7084], ["O", 0.0035, 0.7406, 0.7071], ["O", 0.4823, 0.7558, 0.6972], ["O", 0.3972, 0.9842, 0.8165], ["Si", 0.8475, 0.9245, 0.7585], ["O", 0.7013, 0.8965, 0.7434], ["Ti", 0.9447, 0.453, 0.8966], ["Ti", 0.5312, 0.2993, 0.9365], ["Ti", 0.5872, 0.9391, 0.6792], ["O", 0.5305, 0.7846, 0.8394], ["O", 0.3063, 0.6501, 0.6522], ["O", 0.2389, 0.4443, 0.8107], ["O", 0.0037, 0.4857, 0.783], ["Si", 0.8959, 0.6211, 0.685], ["O", 0.8508, 0.9483, 0.7936], ["Ti", 0.6153, 0.6497, 0.8359], ["O", 0.5041, 0.8861, 0.7755], ["O", 0.2436, 0.4648, 0.9035], ["O", 0.9449, 0.9764, 0.9576]]}, "definitions": "The barrier for holes is the channel's valence edge less the insulator's, and that for electrons is the insulator's conduction edge less the channel's. By our own rule, the glass's valence edge passes over one filled level for every 20 anions, which in oxides usually puts it 0.2 to 0.7 eV under the highest, and with nitrogen can put it further. Its conduction edge passes over up to as many empty levels that are spread over fewer than ten atoms.", "notes_on_the_results": {"known_limit": "Against 12 measured cases on GaN and SiC, ten of this method's conduction edges were within about 0.8 eV, as often high as low. MgO's was about 3 eV too low, and that of an oxide of Al and Ti 1.5 eV too high. So a change in the barrier for electrons between insulators was no better than predicting none. "}, "run_times": ["r²SCAN and HSE06 on the channel's crystal (4 atoms): 11 s on 16 vCPUs (Intel Xeon).", "melt, quench and vibrations of the glass with PET-MAD, 6 runs (105 atoms): 2,420 to 3,205 s each on 4 vCPUs (AMD EPYC).", "r²SCAN relaxation of the glass in the DFT code, 6 runs (105 atoms): 201 to 1,240 s each on 16 vCPUs (AMD EPYC, Intel Xeon).", "levels of the glass in the DFT code, once with HSE06 and twice with dielectric-dependent PBE0, 6 runs (105 atoms): 332 to 901 s each on 16 vCPUs (AMD EPYC, Intel Xeon).", "melt and quench of the insulator on the channel with PET-MAD, 10 runs (282 atoms): 708 to 1,618 s each on 16 vCPUs (AMD EPYC, Intel Xeon).", "r²SCAN relaxation of the stack in the DFT code, 10 runs (372 atoms): 332 to 1,210 s each on 16 vCPUs (AMD EPYC, Intel Xeon)."]}